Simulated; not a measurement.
{"formula": "Sc4ZrAl", "space_group": "Cmmm", "property": "electric field gradients and quadrupole couplings", "method": {"name": "r²SCAN", "program": "dft", "known_error": "In our tests on 74 crystals, none a known magnet or with a U, 83 quadrupole couplings lay typically 10% from the measured ones, but small ones can be far off, and in four salts with nearly degenerate d orbitals Fe's Mössbauer splittings were mostly 1.6 to 3 times too large."}, "notes": ["The gradients are for atoms at rest. Vzz is the tensor's principal value of largest size. A coupling is the size of eQVzz/h, for the isotope's tabulated quadrupole moment Q (Stone, IAEA, INDC(NDS)-0833, 2021). A site's number counts its element's sites in the structure's order.", "The gradients are those of the magnetic state, whose order, uneven filling of the orbitals or slight distortion can give a site a gradient or an asymmetry that the structure's symmetry forbids. Where it makes a site's atoms differ, the largest is given. An NQR line leaves out the hyperfine field of that order, which would split it."], "caution": "Some of these results are doubtful; see the notes after them.", "structure": {"cell": {"a": 4.432, "b": 13.926, "c": 4.378}, "sites": [["Sc", "4i", 0, 0.3386, 0], ["Sc", "4j", 0, 0.1549, 0.5], ["Zr", "2a", 0, 0, 0], ["Al", "2c", 0.5, 0, 0.5]], "relaxed_in": "r²SCAN", "starting_structure": "a calculated one from the Alexandria database"}, "values": {"sites": {"Sc1": {"Vzz_1e21_V_per_m2": -1.33, "asymmetry": 0.07, "isotope": "45Sc", "quadrupole_coupling_size_MHz": 7.06, "highest_NQR_line_MHz": 1.51}, "Sc2": {"Vzz_1e21_V_per_m2": -1.86, "asymmetry": 0.22, "isotope": "45Sc", "quadrupole_coupling_size_MHz": 9.92, "highest_NQR_line_MHz": 2.12}, "Zr": {"Vzz_1e21_V_per_m2": 4.2, "asymmetry": 0.4, "isotope": "91Zr", "quadrupole_coupling_size_MHz": 17.9, "highest_NQR_line_MHz": 5.2}, "Al": {"Vzz_1e21_V_per_m2": 0.66, "asymmetry": 0.81, "Vzz_axis": "along b", "isotope": "27Al", "quadrupole_coupling_size_MHz": 2.34, "highest_NQR_line_MHz": 0.639}}}, "ground_state": {"method": "r²SCAN", "program": "dft", "energy_above_hull_meV_per_atom": 67, "magnetic_order": "antiferromagnetic"}, "notes_on_the_results": {"notes": ["By Löwdin's projections, Al's p orbital along the axis of Vzz holds 0.95 electrons, and the two across it 0.94 each on average. These counts move charge from anions to cations, so they compare only between sites with like neighbours, and to about 0.03 electron. In our tests an imbalance of under 0.2 electron followed the gradient poorly.", "At Sc1, Sc2 and Zr, a coarser mesh of k-points may change the gradient by up to a quarter, or by 0.04 × 10²¹ V/m² where it is small.", "Where the asymmetry is near 1, Vzz's sign and axis say little.", "The remaining notes are on the crystal's structure and ground state.", "Only some starts reach its moments, and DFT often gives such a metal moments that the real one lacks, so this one's may not be real."]}, "run_times": {"this_property": ["r²SCAN single point with electric field gradients, 2 runs (12 atoms, spin-polarised): 31 s (400 k-points) and 41 s (675 k-points) on 16 vCPUs (AMD EPYC).", "r²SCAN single point (12 atoms, 384 k-points, spin-polarised): 38 s on 16 vCPUs (AMD EPYC).", "Together these used 29 vCPU-minutes."]}}